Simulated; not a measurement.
{"formula": "RbHg3F7", "space_group": "C2/m", "property": "spin–orbit splittings at the band edges", "method": {"name": "r²SCAN with spin–orbit coupling", "program": "dft", "known_error": "In our tests on 11 semiconductors with no atom heavier than tellurium, r²SCAN's split-off energies were typically 5% under the measured ones (in Carrier and Wei, arXiv:cond-mat/0403409), while its gaps are usually too narrow, and its spin splittings have had only one test against measurement (Sakano et al., arXiv:1205.3005)."}, "notes": ["The bands, and so the gap, were made self-consistent with spin–orbit coupling, with no atom moved.", "The crystal has an inversion, which with time reversal keeps every level twofold, so no band's spins are split.", "Coordinates of k are in the reciprocal axes of the conventional cell.", "The remaining notes are on the crystal's structure and ground state.", "The gap of a halide in r²SCAN is typically 25 to 35% too narrow, by our tests.", "With spin–orbit coupling a gap in r²SCAN is usually too narrow, so it needn't be nearer the real one than the gap without."], "values": {"r²SCAN_gap_without_the_coupling_eV": 1.69, "r²SCAN_gap_with_the_coupling_eV": 1.54, "valence_top_at": "zone-boundary point k = (0.5, 0.5, 0)", "conduction_bottom_at": "Γ", "valence_spin_splitting_meV": 0, "valence_spin_splitting_coefficient_α_eV_Å": 0, "conduction_spin_splitting_meV": 0, "conduction_spin_splitting_coefficient_α_eV_Å": 0}, "structure": {"cell": {"a": 7.569, "b": 8.408, "c": 6.154, "beta": 113.11}, "sites": [["Rb", "2a", 0, 0, 0], ["Hg", "2b", 0, 0.5, 0], ["Hg", "4h", 0, 0.2669, 0.5], ["F", "2c", 0, 0, 0.5], ["F", "4i", 0.3765, 0, 0.2741], ["F", "8j", 0.1654, 0.2882, 0.2459]], "relaxed_in": "r²SCAN", "starting_structure": "a calculated one from the Alexandria database"}, "ground_state": {"method": "r²SCAN", "program": "dft", "energy_above_hull_meV_per_atom": 33, "magnetic_order": "none"}, "notes_on_the_results": {"notes": ["Without the coupling, neither edge is a threefold level that lies clear of the other bands, so no split-off energy is given."]}, "run_times": {"this_property": ["r²SCAN+SOC single point with band energies (11 atoms, 48 k-points, with a search for the band edges over many further k-points): 11 s on 16 vCPUs (Intel Xeon)."]}}